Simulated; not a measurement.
{"formula": "C14H6K2O18Tb2", "space_group": "P-1", "property": "point defect", "of": {"defect": "H vacancy", "site": ["H", "2i", 0.4399, 0.7848, 0.9357]}, "method": {"name": "r²SCAN+rVV10 supercell at one k-point, searched from several starting structures in PBEsol, corrected for its size, and set against HSE06's band edges", "program": "VASP 6.6.1, with our DFT code for the band edges and the permittivity, and pydefect 0.10.1 for the correction"}, "notes": ["The remaining notes are on the crystal's structure and ground state.", "Tb is calculated as trivalent, with its 4f electrons held in the core, so their moment and levels are left out. Its PAW file is pslibrary's, regenerated with an added f projector that was set by agreement with VASP.", "Tb's filled 4f level can really lie above the anions' bands, and narrow the gap greatly.", "The gap in r²SCAN+rVV10 is usually too narrow, unless a real 4f level lies inside it."], "caution": "Some of these results are doubtful; see the notes after them.", "values": {"stable_charges": null, "transition_levels": null, "formation_energy_with_fermi_level_at_valence_band_top_eV": null, "formation_energy_with_fermi_level_in_mid_gap_eV": null}, "structure": {"cell": {"a": 6.619, "b": 7.488, "c": 10.797, "alpha": 100.44, "beta": 103.08, "gamma": 106.99}, "sites": [["K", "2i", 0.1317, 0.3765, 0.3966], ["Tb", "2i", 0.1313, 0.8463, 0.2467], ["H", "2i", 0.1344, 0.1754, 0.1102], ["H", "2i", 0.363, 0.2307, 0.2249], ["H", "2i", 0.4399, 0.7848, 0.9357], ["C", "2i", 0.0315, 0.4375, 0.045], ["C", "2i", 0.2964, 0.4799, 0.7259], ["C", "2i", 0.3682, 0.1316, 0.8067], ["C", "2i", 0.4004, 0.4858, 0.8671], ["C", "2i", 0.4346, 0.3246, 0.9042], ["C", "2i", 0.466, 0.6594, 0.964], ["C", "2i", 0.484, 0.0995, 0.5085], ["O", "2i", 0.0078, 0.2667, 0.9883], ["O", "2i", 0.1009, 0.5146, 0.1662], ["O", "2i", 0.1116, 0.3472, 0.6625], ["O", "2i", 0.1649, 0.0363, 0.7561], ["O", "2i", 0.2089, 0.1383, 0.1853], ["O", "2i", 0.3065, 0.1017, 0.4378], ["O", "2i", 0.3635, 0.759, 0.4089], ["O", "2i", 0.392, 0.6088, 0.6789], ["O", "2i", 0.4797, 0.9259, 0.2138]], "relaxed_in": "r²SCAN+rVV10", "starting_structure": "a measured one from the Crystallography Open Database"}, "ground_state": {"method": "r²SCAN+rVV10", "program": "our DFT code", "energy_above_hull_meV_per_atom": 98, "magnetic_order_without_4f_moments": "none"}, "notes_on_the_results": {"notes": ["Charges from +3 to −1 were calculated, in a supercell of 126 atoms whose images lie 11.3 Å apart. There, at one mean-value k-point, away from Γ, VASP relaxed ten defect structures with PBEsol, and then, with r²SCAN+rVV10, the best at each charge that the defect held. A relaxation stops, often at its first step in the second functional, once it is predicted to gain under 4 meV more in the first or 8 meV in the second, and that gain is counted. One that runs out of steps may have up to 50 meV left. The size correction (after Kumagai and Oba) uses a static permittivity of 4.5 to 9.1 by axis. Of three sites it is on the one that is lowest at a charge of +1, by 1.14 and 1.22 eV in PBEsol. Its other charges were started only there, and on another site its levels may differ.", "The band edges are HSE06's, by our DFT code, 4.5 eV apart. Aligned by the mean electrostatic potential, HSE06's valence-band top lies 0.59 eV below r²SCAN+rVV10's, and its conduction-band bottom 0.48 eV above r²SCAN+rVV10's, whose gap is 3.46 eV with the supercell's settings. The 4f electrons of Tb are held in the core, so any band edge, level or trapping that they would bring is left out. Unless it is said below, a deep level stays put while those edges move, so its depth changes by that edge's shift.", "The defect's levels aren't settled, since at a charge of +2 a run didn't finish or didn't settle.", "The study goes on without counting those runs of the defect, so none of the numbers below is settled. That leaves no calculated state at a charge of +2, though one there may be stable. It may lie far lower, so any formation energy below may be far too high, and any charge beyond those that were calculated is a guess. As the Fermi level rises through the gap, the defect's charge goes from +1 to 0, then −1. (+1/0) lies 0.53 eV above the valence-band top and 4.00 eV below the conduction-band bottom. (0/−1) lies 3.51 eV above the valence-band top and 1.02 eV below the conduction-band bottom.", "At a charge of +1, its nearest C (at first 1.09 Å away) moves about 0.3 Å outwards. At a charge of 0, with one unpaired electron and 70% of the atoms' spin on one C, its nearest C (at first 1.09 Å away) moves about 0.1 Å outwards. At a charge of −1, its nearest C (at first 1.09 Å away) moves about 0.1 Å inwards.", "Formation energy, not settled: 2.09 eV with the Fermi level in mid-gap (1.57 eV at the valence-band top and 1.07 eV at the conduction-band bottom), with a chemical potential, counted from the element at 0 K, of −0.56 eV for H, in equilibrium with elemental C, solid CO₂ from the Materials Project and solid H₂O from the Materials Project. By these energies the crystal can't form from H₂ and O₂ at 1000 K and 1 bar (−0.71 eV for H and −1.10 eV for O), so, of the growths that its competing phases allow, the one that needs the least of those gases is taken, whether or not it is the best. The competing phases have Tb only as trivalent, so a real phase with another valence could raise the defect's least cost. These energies put the crystal 98 meV per atom above its competing phases of other formulas, so it is taken as level with them, which narrows the chemical potentials' range or fixes them.", "At a charge of −1 the defect can capture a hole from the valence-band top, which frees 3.51 eV. Its luminescence isn't settled, since its levels aren't, so these numbers are only for information. The atoms then move, by 2.0 amu^½ Å in mass-weighted distance, and give 0.94 eV to phonons, so the emission peaks at 2.57 eV. Of that relaxation, 0.36 eV is the correction for the cell's size, mostly for the ions' polarisation beyond it. The motion and its forces are only those within the cell. By the forces that set off that motion, the phonons' mean energy is 109 meV, and so the Huang–Rhys factor is 8.6. That makes the band 0.75 eV wide at half its height in the cold, and 0.76 eV at 300 K. The two states' parabolas cross 1.8 eV up, which is the classical barrier to capture without light. Any error in HSE06's gap passes into these energies.", "At a charge of +2 at least one starting structure didn't settle, or rearranged the whole cell, and is left out."], "on_the_method": {"known_error": "This sort of defect wasn't checked systematically, but donors' levels deeper than 0.1 eV were 0.4 eV from measured ones on average, and anion vacancies' 0.6 eV; formation energies were 0.5 eV off for Schottky and Frenkel pairs, nearly all in halides, and a like calculation of neutral oxygen vacancies was 0.8 eV off."}}, "run_times": {"this_property": ["Our DFT code, r²SCAN single point, 2 runs (42 atoms): 6 s (24 k-points) and 17 s (96 k-points) on 16 vCPUs (Intel Xeon).", "Our DFT code, r²SCAN single point with band energies, 3 runs (42 atoms): from 13 s (60 k-points, bands at 4 k-points) to 24 s (24 k-points, bands at 91 k-points) on 16 vCPUs (Intel Xeon), summing to 52 s.", "Our DFT code, HSE06 single point with band energies (42 atoms, 18 k-points, bands at 3 k-points): 8.4 min on 16 vCPUs (Intel Xeon).", "Our DFT code, r²SCAN DFPT Γ-point phonons, permittivity and Born charges with their ground state (42 atoms, 24 k-points, 128-point k-mesh for the field's response in a reduced basis): 55 min on 16 vCPUs (Intel Xeon).", "pydefect, finite-size charge corrections, 9 runs: 2 to 3 s each on 4 vCPUs (AMD EPYC), summing to 23 s.", "Its runs, timed or not, include those on the perfect crystal, and any on an element, but not those behind its hull of competing phases."]}}